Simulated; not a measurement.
{"formula": "SrMg2Au3", "space_group": "Cmcm", "property": "relaxed structure and formation energy", "method": {"name": "r²SCAN", "program": "dft", "known_error": "On alloys and other crystals with few anions or none in our tests, it missed measured formation enthalpies by 0.05 eV per atom and volumes by 1.5% on average. Its competing phases and elements may have used any of our builds. Put on one zero, their energies agreed within 0.13 meV per atom in nine of ten, but about one magnetic run in fifty ended in another state."}, "notes": ["A learned potential took the relaxation's first steps, and DFT finished it. No distortion of lower symmetry was looked for, except any that an order of spins or orbitals brings, so the crystal may be unstable against one.", "The values with spin–orbit coupling rest on a further run, with no atom moved. All the others leave it out.", "The hull is built from a list of measured and predicted phases of these elements, in the same method. Most of those were relaxed by a learned potential and then loosely by DFT, which in a few left the potential's cell as it was.", "In our tests the cohesive energies of 22 transition metals missed by 0.4 eV per atom on average, and a compound carries its elements' errors in proportion.", "The states at the Fermi level are averaged over about 0.1 eV.", "A label such as Au1 counts that element's sites, in the structure's order.", "The formation energy is relative to fcc Sr (ferromagnetic in r²SCAN, unlike the real metal; the moments lower that metal by about 8 meV per Sr atom), hcp Mg and fcc Au.", "Our list of phases has no other structure of this formula, so none was compared."], "values": {"formation_energy_eV_per_atom": -0.627, "energy_above_hull_meV_per_atom": 60, "cohesive_energy_eV_per_atom": 3.21, "band_gap_eV": 0.0, "states_at_fermi_level_per_eV_per_atom": 0.4, "unenhanced_sommerfeld_coefficient_mJ_per_K2_per_mol_of_atoms": 0.94, "density_g_per_cm3": 8.83, "volume_Å3_per_atom": 22.79, "magnetic_order": "none", "formation_energy_with_spin_orbit_eV_per_atom": -0.631, "band_gap_with_spin_orbit_eV": 0.0, "states_at_fermi_level_with_spin_orbit_per_eV_per_atom": 0.4, "dimensions_of_bonding": 3, "is_polar": false, "nearest_neighbours_Å": {"Mg–Au": 2.65, "Au–Au": 2.74, "Sr–Au": 3.18}, "neighbours": {"Sr": "11 Au at 3.18 to 3.96 Å, 8 Mg (4 at 3.85 and 4 at 3.90 Å) and 2 Sr at 4.09 Å", "Mg": "6 Au (2 at 2.65, 2 at 2.77 and 2 at 2.96 Å) and 2 Mg at 2.95 Å", "Au1": "4 Au (2 at 2.74 and 2 at 3.09 Å), 4 Mg at 2.77 Å and 3 Sr (1 at 3.18 and 2 at 3.71 Å)", "Au2": "4 Mg (2 at 2.65 and 2 at 2.96 Å), 1 Au at 2.74 Å and 4 Sr (2 at 3.47, 1 at 3.53 and 1 at 3.96 Å) [3 more Au at 3.63 to 3.67 Å]"}, "lowest_mixture_of_other_formulas": [{"formula": "SrMgAu2", "space_group": "Pnma", "share_of_atoms": 0.667, "formation_energy_eV_per_atom": -0.725, "structure_is_by_analogy": true}, {"formula": "MgAu", "space_group": "Pm-3m", "share_of_atoms": 0.333, "formation_energy_eV_per_atom": -0.61, "structure_is_from": "the Materials Project"}], "energy_above_that_mixture_meV_per_atom": 60}, "structure": {"cell": {"a": 11.224, "b": 8.264, "c": 5.897}, "sites": [["Sr", "4c", 0, 0.1715, 0.25], ["Mg", "8e", 0.2955, 0, 0], ["Au", "4c", 0, 0.5557, 0.25], ["Au", "8g", 0.1615, 0.8048, 0.25]], "relaxed_in": "r²SCAN", "before_relaxation": {"source": "a calculated one from the Alexandria database", "space_group": "Cmcm", "cell": {"a": 11.415, "b": 8.311, "c": 5.919}, "sites": [["Sr", "4c", 0, 0.1699, 0.25], ["Mg", "8e", 0.2962, 0, 0], ["Au", "4c", 0, 0.5541, 0.25], ["Au", "8g", 0.1617, 0.8048, 0.25]]}}, "notes_on_the_results": {"notes": ["No lower state came from starting with parallel spins."]}, "run_times": {"relaxation_and_ground_state": ["The learned potential PET-MAD, first guess at the structure, which DFT may not use (12 atoms): 18 s on 4 vCPUs (AMD EPYC).", "r²SCAN single point, 4 runs (12 atoms): from 9 s (144 k-points, light settings) to 26 s (144 k-points, spin-polarised, light settings) on 4 vCPUs, summing to 79 s.", "r²SCAN single point (12 atoms, 336 k-points): 10 s on 16 vCPUs (Intel Xeon).", "r²SCAN relaxation (12 atoms, 160 k-points, 5 steps): 10 s on 16 vCPUs (AMD EPYC).", "r²SCAN single point with band energies (12 atoms, 180 k-points, bands at 138 k-points): 16 s on 16 vCPUs (Intel Xeon).", "r²SCAN single point with density of states (12 atoms, 105 k-points, 840-point k-mesh for the density of states): 33 s on 16 vCPUs (Intel Xeon).", "r²SCAN+SOC single point with density of states (12 atoms, 105 k-points, 840-point k-mesh for the density of states): 79 s on 16 vCPUs (Intel Xeon).", "Together these used 46 vCPU-minutes."]}}